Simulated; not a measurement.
{"series": "A metal's adatom takes a ligand from the terrace and desorbs (the element that it takes: O; the atoms of that element that it already has: 2; its other ligands, which are O atoms: 0; the atoms of that element on the cell's terrace: 9)", "what_changes": "the metal and its face", "about": "These values are gathered from the members' own records, and the series may have further members that aren't given here. A pair of members is compared in the methods that have both. The methods disagree on it if two put it in opposite orders, each by more than any stated margin, and it's otherwise too close to tell if one is within that margin. Signs are counted likewise. A percentage is null where the mean size is within the margin. Agreement between methods doesn't show that they're right.", "quantities": [{"quantity": "the barrier to the ligand's uptake, from the lowest earlier minimum, in eV"}, {"quantity": "the reaction energy of the ligand's uptake, to the lowest adsorbed product found, in eV", "methods_and_checks": ["Plane-wave PAW DFT on slabs in the DFT code, with no zero-point terms. A learned potential proposed the structures, r²SCAN+rVV10 converged them, and any other method is a single point on those. This sort of step hasn't been checked against measurements. In a related check of 14 measured bonds of H, O, Cl and I atoms to metals, r²SCAN+rVV10 overbound by a mean 12% (28% in the four with a halogen), where RPBE erred by 5%. RPBE has no dispersion term, so can put a state that dispersion binds, as it does a large adsorbed molecule, far too high. The methods' agreement is therefore also counted without it."], "agreement": {"margin": 0.03, "all methods but RPBE": {"on_each_pair's_order": {"agree": 14, "disagree": 0, "too_close_to_tell": 1}}, "all methods": {"on_each_pair's_order": {"agree": 11, "disagree": 2, "too_close_to_tell": 2}}, "rev-vdW-DF2 against r²SCAN+rVV10": {"on_each_pair's_order": {"agree": 14, "disagree": 0, "too_close_to_tell": 1}, "mean_difference": -0.0617, "mean_absolute_difference_as_percent_of_the_mean_size": 19.6}, "RPBE against r²SCAN+rVV10": {"on_each_pair's_order": {"agree": 11, "disagree": 2, "too_close_to_tell": 2}, "mean_difference": -0.188, "mean_absolute_difference_as_percent_of_the_mean_size": 57.1}}}, {"quantity": "the desorption energy of the lowest adsorbed product found, in eV", "methods_and_checks": ["Plane-wave PAW DFT on slabs in the DFT code, with no zero-point terms. A learned potential proposed the structures, r²SCAN+rVV10 converged them, and any other method is a single point on those. This sort of step hasn't been checked against measurements. In a related check of 14 measured bonds of H, O, Cl and I atoms to metals, r²SCAN+rVV10 overbound by a mean 12% (28% in the four with a halogen), where RPBE erred by 5%. RPBE has no dispersion term, so can put a state that dispersion binds, as it does a large adsorbed molecule, far too high. The methods' agreement is therefore also counted without it."], "agreement": {"margin": 0.03, "all methods but RPBE": {"on_each_pair's_order": {"agree": 14, "disagree": 0, "too_close_to_tell": 1}}, "all methods": {"on_each_pair's_order": {"agree": 13, "disagree": 2}}, "rev-vdW-DF2 against r²SCAN+rVV10": {"on_each_pair's_order": {"agree": 14, "disagree": 0, "too_close_to_tell": 1}, "mean_difference": -0.512, "mean_absolute_difference_as_percent_of_the_mean_size": 12.0}, "RPBE against r²SCAN+rVV10": {"on_each_pair's_order": {"agree": 13, "disagree": 2}, "mean_difference": -1.95, "mean_absolute_difference_as_percent_of_the_mean_size": 45.8}}}, {"quantity": "the reaction energy, to the product in the gas, in eV", "methods_and_checks": ["Plane-wave PAW DFT on slabs in the DFT code, with no zero-point terms. A learned potential proposed the structures, r²SCAN+rVV10 converged them, and any other method is a single point on those. This sort of step hasn't been checked against measurements. In a related check of 14 measured bonds of H, O, Cl and I atoms to metals, r²SCAN+rVV10 overbound by a mean 12% (28% in the four with a halogen), where RPBE erred by 5%. RPBE has no dispersion term, so can put a state that dispersion binds, as it does a large adsorbed molecule, far too high. The methods' agreement is therefore also counted without it."], "agreement": {"margin": 0.03, "all methods but RPBE": {"on_each_pair's_order": {"agree": 15, "disagree": 0}}, "all methods": {"on_each_pair's_order": {"agree": 15, "disagree": 0}}, "rev-vdW-DF2 against r²SCAN+rVV10": {"on_each_pair's_order": {"agree": 15, "disagree": 0}, "mean_difference": -0.577, "mean_absolute_difference_as_percent_of_the_mean_size": 13.4}, "RPBE against r²SCAN+rVV10": {"on_each_pair's_order": {"agree": 15, "disagree": 0}, "mean_difference": -2.14, "mean_absolute_difference_as_percent_of_the_mean_size": 49.7}}}]}